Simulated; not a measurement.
{"formula": "C12H14BiBr5N2", "space_group": "P2_1", "property": "effective masses", "method": {"name": "r²SCAN+rVV10 without spin–orbit coupling or phonons, as the bare bands' conductivity masses, averaged over each edge's carriers at 300 K", "program": "The DFT code and BoltzTraP2 26.3.1"}, "notes": ["A carrier's mass is the harmonic mean over directions.", "The distance to the next band is the least at one k-point, among the states within 0.1 eV of the edge.", "Spin–orbit coupling on its heavy atoms can change the masses markedly.", "Coordinates of k are in the reciprocal axes of the conventional cell.", "The remaining notes are on the crystal's structure and ground state.", "Without spin–orbit coupling, the gap in r²SCAN+rVV10 of a compound of Pb, Bi or Po can be far wider than the real one, as it is in PbTe and Bi₂Te₃.", "With spin–orbit coupling a gap in r²SCAN+rVV10 is usually too narrow, so it needn't be nearer the real one than the gap without."], "caution": "Some of these results are doubtful; see the notes after them.", "values": {"electron_mass_mₑ": 4.1, "electron_masses_by_direction_mₑ": {"along a": 2.1, "along b": 5.2, "normal to the ab plane": 14}, "electron_density_of_states_mass_mₑ": 4.9, "effective_density_of_conduction_states_at_300_K_per_cm3": 2.7e+20, "conduction_bottom_at": "zone-boundary point k = (0.5, 0, 0)", "distance_to_the_next_conduction_band_eV": 0.0, "hole_mass_mₑ": 1.2, "hole_masses_by_direction_mₑ": {"along a": 0.47, "along b": 3.3, "normal to the ab plane": 9.4}, "hole_density_of_states_mass_mₑ": 2.1, "effective_density_of_valence_states_at_300_K_per_cm3": 7.8e+19, "valence_top_at": "zone-boundary point k = (0.5, 0, 0)", "distance_to_the_next_valence_band_eV": 0.0}, "structure": {"cell": {"a": 5.815, "b": 16.371, "c": 10.116, "beta": 101.72}, "sites": [["N", "2a", 0.0202, 0.0041, 0.3555], ["N", "2a", 0.0212, 0.0951, 0.8471], ["H", "2a", -0.0164, 0.4715, 0.2052], ["H", "2a", 0.1087, 0.4942, 0.0635], ["H", "2a", 0.206, 0.1021, 0.4583], ["H", "2a", 0.104, 0.6016, 0.5448], ["H", "2a", 0.0018, 0.1286, 0.3086], ["H", "2a", 0.2045, 0.9969, 0.9503], ["H", "2a", 0.1837, 0.4714, 0.5069], ["H", "2a", 0.2488, 0.6191, 0.0525], ["H", "2a", 0.2774, 0.7639, 0.1161], ["H", "2a", 0.1987, 0.3266, 0.569], ["H", "2a", 0.2257, 0.886, 0.1387], ["H", "2a", 0.231, 0.0288, 0.2186], ["H", "2a", 0.2975, 0.2237, 0.6784], ["H", "2a", 0.2979, 0.0793, 0.7497], ["Bi", "2a", 0.4958, 0.2995, 0.2444], ["C", "2a", 0.009, 0.8426, 0.2759], ["C", "2a", 0.0048, 0.2574, 0.7712], ["C", "2a", 0.0337, 0.0086, 0.8855], ["C", "2a", 0.0316, 0.0899, 0.3979], ["C", "2a", 0.1344, 0.6454, 0.1134], ["C", "2a", 0.0956, 0.449, 0.5843], ["C", "2a", 0.1461, 0.7266, 0.1495], ["C", "2a", 0.1035, 0.3681, 0.6218], ["C", "2a", 0.1337, 0.9011, 0.2183], ["C", "2a", 0.1375, 0.9809, 0.2599], ["C", "2a", 0.1706, 0.204, 0.7367], ["C", "2a", 0.1756, 0.1237, 0.7755], ["Br", "2a", 0.0034, 0.2977, 0.2357], ["Br", "2a", 0.4263, 0.7228, 0.4993], ["Br", "2a", 0.4251, 0.3791, 0.9902], ["Br", "2a", 0.4722, 0.9574, 0.6313], ["Br", "2a", 0.4706, 0.1417, 0.1224]], "relaxed_in": "r²SCAN+rVV10", "starting_structure": "a measured one from the Crystallography Open Database"}, "ground_state": {"method": "r²SCAN+rVV10", "program": "dft", "energy_above_hull_meV_per_atom": 163, "magnetic_order": "none"}, "notes_on_the_results": {"on_the_method": {"known_error": "We have no test on bands as narrow as its electrons', whose masses depend strongly on the functional, and whose real carriers often hop as small polarons."}}, "run_times": {"this_property": ["r²SCAN+rVV10 single point with band energies, 7 runs (68 atoms, 12 k-points): from 17 s (bands at 1 k-point) to 3.9 min (bands at 320 k-points) on 16 vCPUs (AMD EPYC), summing to 16 min.", "BoltzTraP2, band interpolation and Boltzmann transport (68 atoms, 8 bands, 647 irreducible k-points): 7 s on 4 vCPUs (AMD EPYC).", "Together these used 4.3 vCPU-hours."]}}